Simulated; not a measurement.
{"material": "Re(0001) on NiGe(011) (MnP structure)", "family": "metal films on silicides and a germanide", "design": {"metal": "Re(0001)", "substrate": "NiGe(011)"}, "interface": "Re(0001) on NiGe(011) (MnP structure)", "metal_structure": "hcp", "model": "A clean film on a clean face, at 0 K. It is strained to a common cell with at least six of its atoms to a layer, and never to a smaller one or a multiple of that, even where the two lattices match, so it usually meets the face at many different sites. The work of adhesion is the work to part them, or twice the metal's surface energy if that is less. The contact angle follows from it by the Young–Dupré equation.", "method": "r²SCAN+rVV10 with PAW at 450 eV, in the DFT code. The learned potential PET-MAD searched for the face's reconstruction and the film's placing, and DFT relaxed the lowest that it found, with the ceramic's lower half held and the film's outer layers rigid. There is no dipole correction. Each material's crystal and surface energy, and an insulator's band edges, were calculated once beforehand, and aren't among this design's timed runs.", "check_against_measurements": {"summary": "No measurement of wetting was found for these crystals, so the values are unchecked. On insulating oxides and halides, the same method's changes were 0.73 J/m² off, against 0.84 for predicting none.", "properties": {}}, "work_of_adhesion_J_per_m2": 3.22, "work_to_part_J_per_m2": 3.22, "work_to_part_before_sides_relax_J_per_m2": 3.92, "work_to_part_by_PET_MAD_J_per_m2": 2.85, "given_back_as_sides_relax_J_per_m2": {"film": 0.24, "ceramic": 0.47}, "contact_angle_degrees": 90, "metal_surface_energy_J_per_m2": 3.21, "ceramic_surface_energy_mean_of_both_faces_J_per_m2": 1.6, "first_layer_above_highest_ceramic_atom_angstrom": 1.95, "first_layer_to_nearest_ceramic_atom": {"Re–Ge": {"least_angstrom": 2.4, "mean_angstrom": 2.67, "film_atoms": 16, "film_atoms_near_the_least": 12, "near_means_within_angstrom": 0.35}, "Re–Ni": {"least_angstrom": 2.72, "mean_angstrom": 2.85, "film_atoms": 16, "film_atoms_near_the_least": 14, "near_means_within_angstrom": 0.35}}, "in_the_top_angstrom_of_a_cell_of_the_bare_face": "2 Ge and 2 Ni", "area_angstrom2": 106.9, "film_principal_strains": [0.0579, -0.0371], "angle_as_laid_between_film_shortest_in_plane_bond_and_face_shortest_repeat_degrees": 0.0, "k_mesh": [5, 2, 1], "crystals": ["NiGe is indexed in Pnma, with a = 5.301 Å, b = 3.433 Å, c = 5.782 Å, as DFT relaxed it. It started from the Crystallography Open Database's entry 9008935, which PET-MAD relaxed first."], "structure_relaxed_by_PET_MAD": {"cell_angstrom": [[5.301, 0.0, 0.0], [0.0, 20.173, 0.0], [0.0, 0.0, 27.213]], "elements": ["Ge", "Ge", "Ge", "Ge", "Ge", "Ge", "Ni", "Ni", "Ni", "Ni", "Ni", "Ni", "Ni", "Ni", "Ni", "Ni", "Ni", "Ni", "Ge", "Ge", "Ge", "Ge", "Ge", "Ge", "Ge", "Ge", "Ge", "Ge", "Ge", "Ge", "Ni", "Ni", "Ni", "Ni", "Ni", "Ni", "Ni", "Ni", "Ni", "Ni", "Ni", "Ni", "Ge", "Ge", "Ge", "Ge", "Ge", "Ge", "Ge", "Ge", "Ge", "Ge", "Ge", "Ge", "Ni", "Ni", "Ni", "Ni", "Ni", "Ni", "Ni", "Ni", "Ni", "Ni", "Ni", "Ni", "Ge", "Ge", "Ge", "Ge", "Ge", "Ge", "Re", "Re", "Re", "Re", "Re", "Re", "Re", "Re", "Re", "Re", "Re", "Re", "Re", "Re", "Re", "Re", "Re", "Re", "Re", "Re", "Re", "Re", "Re", "Re", "Re", "Re", "Re", "Re", "Re", "Re", "Re", "Re", "Re", "Re", "Re", "Re", "Re", "Re", "Re", "Re", "Re", "Re", "Re", "Re", "Re", "Re", "Re", "Re", "Re", "Re", "Re", "Re", "Re", "Re", "Re", "Re", "Re", "Re", "Re", "Re", "Re", "Re", "Re", "Re"], "positions_angstrom": [[4.358, 6.198, 5.501], [4.358, 12.922, 5.501], [4.358, 19.646, 5.501], [3.594, 2.836, 5.5], [3.594, 9.56, 5.5], [3.594, 16.284, 5.5], [5.272, 1.479, 6.398], [5.272, 8.204, 6.398], [5.272, 14.928, 6.398], [2.68, 4.841, 6.398], [2.68, 11.566, 6.398], [2.68, 18.29, 6.398], [5.226, 4.187, 6.594], [5.226, 10.911, 6.594], [5.226, 17.635, 6.594], [2.724, 0.824, 6.593], [2.724, 7.549, 6.593], [2.724, 14.273, 6.593], [1.0, 6.178, 7.316], [1.0, 12.902, 7.316], [1.0, 19.626, 7.316], [1.65, 2.815, 7.316], [1.65, 9.54, 7.316], [1.65, 16.264, 7.316], [4.265, 1.02, 8.42], [4.265, 7.744, 8.42], [4.265, 14.469, 8.42], [3.685, 4.382, 8.421], [3.685, 11.106, 8.421], [3.685, 17.831, 8.421], [0.029, 2.991, 9.187], [0.029, 9.715, 9.187], [0.029, 16.44, 9.187], [2.622, 6.353, 9.187], [2.622, 13.078, 9.187], [2.622, 19.802, 9.187], [5.328, 5.774, 9.459], [5.277, 12.544, 9.486], [5.289, 19.264, 9.514], [2.673, 2.458, 9.484], [2.663, 9.174, 9.509], [2.624, 15.86, 9.455], [1.083, 1.036, 10.379], [0.997, 7.749, 10.302], [1.072, 14.452, 10.479], [1.573, 4.364, 10.484], [1.572, 11.122, 10.369], [1.654, 17.835, 10.302], [4.243, 2.722, 11.402], [4.324, 9.569, 11.346], [4.148, 16.075, 11.267], [3.8, 5.993, 11.267], [3.706, 12.806, 11.402], [3.627, 19.65, 11.348], [0.049, 4.78, 12.722], [-0.211, 11.395, 12.787], [-0.015, 18.208, 11.934], [2.85, 1.305, 12.767], [2.665, 8.126, 11.935], [2.606, 14.865, 12.73], [0.024, 0.702, 12.48], [-0.093, 7.369, 12.474], [-0.162, 14.268, 12.564], [2.815, 4.188, 12.566], [2.624, 10.786, 12.474], [2.747, 17.455, 12.478], [1.063, 2.702, 13.065], [0.96, 9.287, 13.125], [0.664, 16.415, 13.078], [1.99, 6.336, 13.08], [1.588, 12.784, 13.066], [1.686, 19.372, 13.124], [7.929, 23.311, 15.09], [5.157, 23.383, 15.161], [6.589, 20.892, 15.044], [8.057, 18.238, 15.147], [3.993, 20.78, 15.062], [5.313, 18.285, 14.993], [6.812, 15.658, 15.208], [8.091, 13.299, 15.165], [4.08, 15.739, 14.914], [5.32, 13.228, 15.09], [6.658, 10.81, 15.045], [7.934, 8.202, 14.994], [3.951, 10.692, 15.062], [5.193, 8.149, 15.146], [6.439, 25.744, 15.204], [3.871, 25.823, 14.914], [6.592, 24.158, 17.262], [3.914, 24.276, 17.267], [5.285, 21.675, 17.246], [6.638, 19.18, 17.184], [7.945, 21.675, 17.236], [4.007, 19.175, 17.232], [5.334, 16.665, 17.185], [6.657, 14.071, 17.263], [8.008, 16.653, 17.274], [4.034, 14.19, 17.269], [5.304, 11.588, 17.236], [6.611, 9.094, 17.183], [7.964, 11.588, 17.247], [3.942, 9.087, 17.233], [5.242, 26.737, 17.273], [7.915, 26.753, 17.183], [7.95, 23.351, 19.488], [5.3, 23.351, 19.488], [6.625, 20.829, 19.488], [7.95, 18.308, 19.488], [3.975, 20.829, 19.488], [5.3, 18.308, 19.488], [6.625, 15.786, 19.488], [7.95, 13.264, 19.488], [3.975, 15.786, 19.488], [5.3, 13.264, 19.488], [6.625, 10.743, 19.488], [7.95, 8.221, 19.488], [3.975, 10.743, 19.488], [5.3, 8.221, 19.488], [6.625, 25.873, 19.488], [3.975, 25.873, 19.488], [6.625, 24.192, 21.713], [3.975, 24.192, 21.713], [5.3, 21.67, 21.713], [6.625, 19.148, 21.713], [7.95, 21.67, 21.713], [3.975, 19.148, 21.713], [5.3, 16.627, 21.713], [6.625, 14.105, 21.713], [7.95, 16.627, 21.713], [3.975, 14.105, 21.713], [5.3, 11.583, 21.713], [6.625, 9.062, 21.713], [7.95, 11.583, 21.713], [3.975, 9.062, 21.713], [5.3, 26.713, 21.713], [7.95, 26.713, 21.713]]}, "structure_relaxed_by_DFT": {"cell_angstrom": [[5.301, 0.0, 0.0], [0.0, 20.173, 0.0], [0.0, 0.0, 27.213]], "elements": ["Ge", "Ge", "Ge", "Ge", "Ge", "Ge", "Ni", "Ni", "Ni", "Ni", "Ni", "Ni", "Ni", "Ni", "Ni", "Ni", "Ni", "Ni", "Ge", "Ge", "Ge", "Ge", "Ge", "Ge", "Ge", "Ge", "Ge", "Ge", "Ge", "Ge", "Ni", "Ni", "Ni", "Ni", "Ni", "Ni", "Ni", "Ni", "Ni", "Ni", "Ni", "Ni", "Ge", "Ge", "Ge", "Ge", "Ge", "Ge", "Ge", "Ge", "Ge", "Ge", "Ge", "Ge", "Ni", "Ni", "Ni", "Ni", "Ni", "Ni", "Ni", "Ni", "Ni", "Ni", "Ni", "Ni", "Ge", "Ge", "Ge", "Ge", "Ge", "Ge", "Re", "Re", "Re", "Re", "Re", "Re", "Re", "Re", "Re", "Re", "Re", "Re", "Re", "Re", "Re", "Re", "Re", "Re", "Re", "Re", "Re", "Re", "Re", "Re", "Re", "Re", "Re", "Re", "Re", "Re", "Re", "Re", "Re", "Re", "Re", "Re", "Re", "Re", "Re", "Re", "Re", "Re", "Re", "Re", "Re", "Re", "Re", "Re", "Re", "Re", "Re", "Re", "Re", "Re", "Re", "Re", "Re", "Re", "Re", "Re", "Re", "Re", "Re", "Re"], "positions_angstrom": [[4.358, 6.198, 5.501], [4.358, 12.922, 5.501], [4.358, 19.646, 5.501], [3.594, 2.836, 5.5], [3.594, 9.56, 5.5], [3.594, 16.284, 5.5], [5.272, 1.479, 6.398], [5.272, 8.204, 6.398], [5.272, 14.928, 6.398], [2.68, 4.841, 6.398], [2.68, 11.566, 6.398], [2.68, 18.29, 6.398], [5.226, 4.187, 6.594], [5.226, 10.911, 6.594], [5.226, 17.635, 6.594], [2.724, 0.824, 6.593], [2.724, 7.549, 6.593], [2.724, 14.273, 6.593], [1.0, 6.178, 7.316], [1.0, 12.902, 7.316], [1.0, 19.626, 7.316], [1.65, 2.815, 7.316], [1.65, 9.54, 7.316], [1.65, 16.264, 7.316], [4.265, 1.02, 8.42], [4.265, 7.744, 8.42], [4.265, 14.469, 8.42], [3.685, 4.382, 8.421], [3.685, 11.106, 8.421], [3.685, 17.831, 8.421], [0.029, 2.991, 9.187], [0.029, 9.715, 9.187], [0.029, 16.44, 9.187], [2.622, 6.353, 9.187], [2.622, 13.078, 9.187], [2.622, 19.802, 9.187], [5.32, 5.764, 9.446], [5.277, 12.541, 9.481], [5.285, 19.266, 9.51], [2.674, 2.454, 9.482], [2.666, 9.18, 9.511], [2.631, 15.85, 9.446], [1.074, 1.042, 10.348], [0.983, 7.747, 10.29], [1.062, 14.46, 10.457], [1.588, 4.374, 10.457], [1.576, 11.129, 10.349], [1.667, 17.833, 10.29], [4.264, 2.7, 11.414], [4.338, 9.505, 11.346], [4.166, 16.04, 11.263], [3.785, 5.954, 11.263], [3.688, 12.786, 11.414], [3.614, 19.592, 11.346], [0.05, 4.709, 12.646], [-0.181, 11.325, 12.668], [-0.035, 18.156, 11.888], [2.832, 1.239, 12.666], [2.686, 8.069, 11.888], [2.601, 14.796, 12.647], [0.016, 0.659, 12.416], [-0.114, 7.338, 12.459], [-0.151, 14.239, 12.547], [2.802, 4.152, 12.547], [2.635, 10.745, 12.416], [2.764, 17.425, 12.458], [1.081, 2.635, 13.027], [1.019, 9.238, 13.094], [0.692, 16.406, 13.048], [1.959, 6.318, 13.047], [1.569, 12.722, 13.027], [1.631, 19.325, 13.093], [7.936, 23.305, 15.058], [5.187, 23.369, 15.112], [6.586, 20.876, 15.016], [8.022, 18.214, 15.094], [3.973, 20.757, 15.047], [5.295, 18.269, 15.01], [6.788, 15.647, 15.183], [8.067, 13.282, 15.112], [4.04, 15.728, 14.867], [5.318, 13.219, 15.058], [6.668, 10.789, 15.016], [7.959, 8.183, 15.01], [3.979, 10.669, 15.046], [5.231, 8.127, 15.095], [6.466, 25.734, 15.182], [3.914, 25.815, 14.869], [6.6, 24.183, 17.209], [3.921, 24.26, 17.185], [5.285, 21.697, 17.181], [6.641, 19.186, 17.137], [7.948, 21.689, 17.176], [4.0, 19.196, 17.178], [5.324, 16.667, 17.135], [6.652, 14.096, 17.21], [8.002, 16.671, 17.204], [4.031, 14.174, 17.185], [5.305, 11.602, 17.176], [6.612, 9.099, 17.137], [7.967, 11.61, 17.181], [3.952, 9.109, 17.179], [5.251, 26.757, 17.204], [7.929, 26.754, 17.135], [7.951, 23.304, 19.432], [5.301, 23.304, 19.432], [6.626, 20.782, 19.432], [7.951, 18.261, 19.432], [3.976, 20.782, 19.432], [5.301, 18.261, 19.432], [6.626, 15.739, 19.432], [7.951, 13.218, 19.432], [3.976, 15.739, 19.432], [5.301, 13.218, 19.432], [6.626, 10.696, 19.432], [7.951, 8.174, 19.432], [3.976, 10.696, 19.432], [5.301, 8.174, 19.432], [6.626, 25.826, 19.432], [3.976, 25.826, 19.432], [6.626, 24.145, 21.658], [3.976, 24.145, 21.658], [5.301, 21.623, 21.658], [6.626, 19.101, 21.658], [7.951, 21.623, 21.658], [3.976, 19.101, 21.658], [5.301, 16.58, 21.658], [6.626, 14.058, 21.658], [7.951, 16.58, 21.658], [3.976, 14.058, 21.658], [5.301, 11.536, 21.658], [6.626, 9.015, 21.658], [7.951, 11.536, 21.658], [3.976, 9.015, 21.658], [5.301, 26.666, 21.658], [7.951, 26.666, 21.658]]}, "run_times": ["search of a film's placings with PET-MAD (136 atoms): 114 s on 16 vCPUs (AMD EPYC).", "r²SCAN+rVV10 relaxation of a slab, 5 runs (64 to 136 atoms): 73 to 957 s each on 16 vCPUs (AMD EPYC, Intel Xeon)."]}